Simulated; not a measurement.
{"formula": "YAgAu6", "space_group": "C2/m", "property": "relaxed structure and formation energy", "method": {"name": "r²SCAN", "program": "dft", "known_error": "On alloys and other crystals with few anions or none in our tests, it missed measured formation enthalpies by 0.05 eV per atom and volumes by 1.5% on average. Its competing phases and elements may have used any of our builds. Put on one zero, their energies agreed within 0.13 meV per atom in nine of ten, but about one magnetic run in fifty ended in another state."}, "notes": ["A learned potential took the relaxation's first steps, and DFT finished it. No distortion of lower symmetry was looked for, except any that an order of spins or orbitals brings, so the crystal may be unstable against one.", "The values with spin–orbit coupling rest on a further run, with no atom moved. All the others leave it out.", "The hull is built from a list of measured and predicted phases of these elements, in the same method. Most of those were relaxed by a learned potential and then loosely by DFT, which in a few left the potential's cell as it was.", "In our tests the cohesive energies of 22 transition metals missed by 0.4 eV per atom on average, and a compound carries its elements' errors in proportion.", "The states at the Fermi level are averaged over about 0.1 eV.", "A label such as Au1 counts that element's sites, in the structure's order.", "The formation energy is relative to hcp Y (ferromagnetic in r²SCAN, unlike the real metal; the moments lower that metal by about 40 meV per Y atom), fcc Ag and fcc Au.", "Our list of phases has no other structure of this formula, so none was compared."], "values": {"formation_energy_eV_per_atom": -0.383, "energy_above_hull_meV_per_atom": 29, "cohesive_energy_eV_per_atom": 3.82, "band_gap_eV": 0.0, "states_at_fermi_level_per_eV_per_atom": 0.34, "unenhanced_sommerfeld_coefficient_mJ_per_K2_per_mol_of_atoms": 0.8, "density_g_per_cm3": 15.34, "volume_Å3_per_atom": 18.66, "magnetic_order": "none", "formation_energy_with_spin_orbit_eV_per_atom": -0.381, "band_gap_with_spin_orbit_eV": 0.0, "states_at_fermi_level_with_spin_orbit_per_eV_per_atom": 0.35, "dimensions_of_bonding": 3, "is_polar": false, "nearest_neighbours_Å": {"Ag–Au": 2.86, "Au–Au": 2.91, "Y–Au": 2.98}, "neighbours": {"Y": "12 Au (6 at 2.98, 2 at 3.01 and 4 at 3.05 Å) [cuboctahedron]", "Ag": "12 Au at 2.86 to 3.00 Å [cuboctahedron]", "Au1": "3 Ag (1 at 2.88 and 2 at 2.98 Å), 8 Au at 2.91 to 3.01 Å and 1 Y at 2.98 Å [cuboctahedron]", "Au2": "1 Ag at 2.86 Å, 8 Au at 2.92 to 3.16 Å and 3 Y (2 at 2.98 and 1 at 3.01 Å) [cuboctahedron]", "Au3": "8 Au at 2.91 to 3.01 Å, 2 Ag at 3.00 Å and 2 Y at 3.05 Å [cuboctahedron]"}, "lowest_mixture_of_other_formulas": [{"formula": "YAu4", "space_group": "I4/m", "share_of_atoms": 0.625, "formation_energy_eV_per_atom": -0.62, "structure_is_by_analogy": true}, {"formula": "Ag2Au3", "space_group": "P4/m", "share_of_atoms": 0.208, "formation_energy_eV_per_atom": -0.071, "structure_is_from": "OQMD"}, {"formula": "AgAu3", "space_group": "Pm-3m", "share_of_atoms": 0.167, "formation_energy_eV_per_atom": -0.06, "structure_is_from": "the Materials Project"}], "energy_above_that_mixture_meV_per_atom": 29}, "structure": {"cell": {"a": 9.225, "b": 4.299, "c": 8.506, "beta": 117.75}, "sites": [["Y", "2a", 0, 0, 0], ["Ag", "2c", 0, 0, 0.5], ["Au", "4i", 0.2475, 0, 0.383], ["Au", "4i", 0.2482, 0, 0.8631], ["Au", "4i", 0.4935, 0, 0.2513]], "relaxed_in": "r²SCAN", "before_relaxation": {"source": "a calculated one from the Alexandria database", "space_group": "C2/m", "cell": {"a": 9.319, "b": 4.313, "c": 8.593, "beta": 117.53}, "sites": [["Y", "2a", 0, 0, 0], ["Ag", "2c", 0, 0, 0.5], ["Au", "4i", 0.2474, 0, 0.3814], ["Au", "4i", 0.2484, 0, 0.8645], ["Au", "4i", 0.4942, 0, 0.2521]]}}, "notes_on_the_results": {"notes": ["No lower state came from starting with parallel spins."]}, "run_times": {"relaxation_and_ground_state": ["The learned potential PET-MAD, first guess at the structure, which DFT may not use (8 atoms): 9 s on 4 vCPUs (AMD EPYC).", "r²SCAN single point, 4 runs (8 atoms): from 13 s (240 k-points, light settings) to 22 s (240 k-points, spin-polarised, light settings) on 4 vCPUs (AMD EPYC), summing to 71 s.", "r²SCAN single point (8 atoms, 576 k-points): 10 s on 16 vCPUs (AMD EPYC).", "r²SCAN relaxation (8 atoms, 288 k-points, 6 steps): 15 s on 16 vCPUs (AMD EPYC).", "r²SCAN single point with band energies (8 atoms, 324 k-points, bands at 436 k-points): 22 s on 16 vCPUs (Intel Xeon).", "r²SCAN single point with density of states (8 atoms, 189 k-points, 1,512-point k-mesh for the density of states): 13 s on 16 vCPUs (AMD EPYC).", "r²SCAN+SOC single point with density of states (8 atoms, 189 k-points, 1,512-point k-mesh for the density of states): 52 s on 16 vCPUs (AMD EPYC).", "Together these used 35 vCPU-minutes."]}}